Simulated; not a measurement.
{"formula": "KFeAlF6", "space_group": "C2/c", "property": "magnetic ground state among collinear orders", "method": {"name": "r²SCAN+U (U = 2.5 eV on Fe)", "program": "dft", "known_error": "On oxides and halides with a U in our tests, it told rightly whether a magnet has a net moment or is an antiferromagnet in 158 of 184, missed measured ordered moments by 0.3 μB on average, and gave an order to 10 of 11 that really have none. Its competing phases and elements may have used any of our builds. Put on one zero, their energies agreed within 0.13 meV per atom in nine of ten, but about one magnetic run in fifty ended in another state."}, "notes": ["The moments are spins alone, and a site's is that within a sphere whose radius is about 0.4 of its atom's shortest bond.", "The crystal's structure is within 0.1 Å of space group P-31c.", "This is the lowest state found from 11 collinear starts.", "In our tests on five chlorides and bromides, the gap in r²SCAN with a U was up to 1.5 eV too narrow. We have tested no fluoride, whose gap may be several eV too narrow.", "With a U, an order of the d orbitals can distort a crystal far more than it really does."], "caution": "Some of these results are doubtful; see the notes after them.", "values": {"magnetic_order": "ferromagnetic", "kind_of_order_is_decided_in_this_method": false, "net_moment_μB_per_formula_unit": 4.0, "magnetisation_T": 0.35, "site_moments_μB": {"Fe": 3.5}}, "structure": {"cell": {"a": 5.246, "b": 9.124, "c": 11.172, "beta": 90.02}, "sites": [["K", "4a", 0, 0, 0], ["Fe", "4e", 0, 0.3337, 0.25], ["Al", "4e", 0, 0.6668, 0.25], ["F", "8f", 0.1223, 0.4821, 0.6583], ["F", "8f", 0.1563, 0.1989, 0.6568], ["F", "8f", 0.212, 0.1774, 0.1598]], "relaxed_in": "r²SCAN+U (U = 2.5 eV on Fe)", "starting_structure": "a calculated one from the Alexandria database"}, "ground_state": {"method": "r²SCAN+U", "program": "dft", "energy_above_hull_meV_per_atom": 16}, "notes_on_the_results": {"notes": ["The lowest orders that were compared lie within 1 meV per magnetic atom of each other, so in this method the crystal would order only below about 10 K, if at all, unless other pairs of spins couple more strongly.", "The crystal's relaxation began in space group P-31c with 18 atoms in the primitive cell, and didn't keep that symmetry.", "The magnetic order is undecided, since the lowest states are too close to rank with confidence. One of them has opposed spins and no net moment, and the values are for another.", "The electrons with a U may settle in several states, and this is the lowest that a search found in this cell. The orbitals with a U have less symmetry than the starting structure, and the atoms were free to follow."]}}